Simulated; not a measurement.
{"material": "amorphous Al₉₀Si₁₀ oxide", "nominal_atomic_percent": {"Al": 35.29, "O": 60.78, "Si": 3.92}, "how_its_cells_were_made": "The learned potential PET-MAD-S 1.6 cooled 6 melts of about 102 atoms (starting temperature 3100 to 3600 K) at 68 to 78 K/ps, with its pressure corrected to DFT's, to 45% of their starting temperature, and then to 300 K in a few ps. VASP, in r²SCAN+rVV10 without spin, then relaxed each glass's atoms and volume at 0 K. Springs kept the hot anions from pairing. So fast a quench leaves more disorder than a real glass has, and the composition may really crystallise or unmix.", "cell": "Number 6 of 6. One cell's values scatter about the glass's.", "atoms_in_the_cell": {"Al": 36, "O": 62, "Si": 4}, "structure": {"method": "A learned potential's quench, last relaxed in r²SCAN+rVV10 by our DFT code.", "cubic_cell_side_angstrom": 10.327, "positions_angstrom": {"Al": [[9.15, 4.57, 0.86], [7.62, 5.37, 7.41], [2.06, 9.66, 9.24], [7.55, 9.18, 1.54], [4.41, 5.14, 3.35], [1.08, 7.56, 0.51], [5.39, 4.56, 6.23], [2.04, 6.61, 8.03], [6.99, 3.49, 3.97], [2.34, 10.16, 1.61], [7.31, 9.16, 6.77], [3.81, 1.97, 5.67], [3.61, 2.05, 0.42], [4.55, 8.11, 8.3], [4.88, 0.73, 8.35], [5.53, 3.78, 9.43], [0.11, 5.99, 6.19], [10.1, 8.87, 6.89], [4.91, 1.41, 2.84], [4.54, 7.43, 5.67], [6.6, 6.31, 2.13], [4.94, 8.56, 3.16], [2.45, 2.85, 3.28], [6.73, 1.63, 6.67], [7.42, 0.35, 3.88], [8.61, 2.64, 9.08], [2.92, 4.87, 0.68], [8.16, 10.21, 9.36], [1.13, 1.16, 6.83], [7.43, 7.04, 4.85], [2.13, 9.59, 4.75], [7.05, 2.09, 1.2], [4.01, 7.45, 0.94], [9.13, 3.15, 6.08], [1.24, 3.68, 9.27], [10.08, 9.49, 3.47]], "O": [[9.31, 1.17, 9.44], [1.1, 9.32, 0.58], [1.68, 5.28, 6.62], [3.54, 8.53, 4.62], [10.13, 5.22, 2.1], [1.46, 10.0, 3.17], [8.41, 8.03, 5.86], [0.77, 2.73, 2.84], [3.11, 4.33, 2.53], [2.24, 3.22, 0.3], [3.89, 3.58, 6.7], [8.77, 3.41, 4.31], [8.7, 9.36, 7.87], [4.27, 2.49, 4.09], [7.15, 3.14, 10.02], [10.31, 7.85, 2.5], [2.09, 7.88, 9.26], [8.21, 8.55, 0.01], [6.17, 4.7, 3.02], [0.49, 7.29, 7.26], [4.59, 4.68, 0.2], [2.08, 3.15, 5.08], [2.76, 0.59, 10.29], [10.03, 6.67, 10.18], [0.05, 6.16, 4.53], [6.31, 8.07, 1.86], [4.7, 6.57, 2.38], [3.58, 7.08, 7.19], [8.65, 3.02, 1.76], [2.05, 5.21, 9.16], [9.24, 0.96, 3.47], [0.41, 9.26, 5.24], [6.66, 0.39, 8.3], [1.61, 2.81, 7.69], [8.01, 2.68, 7.41], [4.57, 2.26, 9.16], [6.07, 4.58, 7.92], [6.37, 3.15, 5.57], [5.63, 10.22, 3.39], [3.79, 9.71, 8.39], [10.13, 1.81, 6.03], [5.89, 7.72, 4.45], [8.25, 9.25, 3.15], [7.78, 5.86, 0.72], [7.4, 0.41, 0.76], [5.75, 8.3, 6.97], [8.1, 6.46, 3.3], [3.72, 8.98, 1.83], [6.82, 1.95, 3.12], [4.93, 7.52, 9.83], [2.44, 6.56, 1.1], [7.95, 6.61, 8.51], [9.81, 3.87, 9.65], [4.41, 5.59, 5.08], [9.25, 4.8, 6.77], [5.01, 1.23, 6.67], [5.25, 2.06, 1.24], [7.36, 0.31, 5.65], [3.12, 1.42, 2.25], [6.89, 5.68, 5.84], [0.99, 10.04, 7.81], [2.53, 0.71, 5.77]], "Si": [[9.58, 2.5, 3.09], [2.3, 3.83, 6.5], [8.48, 6.98, 9.95], [9.79, 6.43, 3.08]]}}, "density": {"method": "The volume that VASP's r²SCAN+rVV10 gave after the learned potential's quench.", "known_error": "It was 4% from the measured density (root mean square) in 45 oxide glasses and dense films.", "g_per_cm3": 3.13}, "thermal_conductivity": {"method": "Calculated by the harmonic theory of Allen and Feldman, in r²SCAN+rVV10 without spin, by our plane-wave PAW DFT code. That relaxed the cell's atoms again at its volume, to 0.003 eV/Å, and found its force constants by perturbation theory, at 500 eV and Γ. They were interpolated to 4×4×4 wavevectors, with the long-ranged forces of the Born charges. A mode's diffusivity sums its couplings to the others by the heat flux, and we gave that sum's delta function a Gaussian's standard deviation of 1.5 meV, which is four spacings of the lower half of the modes. The modes have Bose–Einstein statistics, and the structure is frozen at every temperature. Anharmonicity, the long free paths of sound waves, any electrons' heat and a film's interfaces are left out.", "known_error": "It usually reads low, and it failed its check on films. For about 55 bulk oxide glasses at room temperature, it gave a median 0.8 of the measured value, and 0.65 to 1.1 for eight in ten. About a quarter of those were measured as diffusivities, which we multiplied by our own heat capacities. For 19 oxide and nitride films the median was 0.8 too, but that range was 0.5 to 1.6, and it predicted the changes between one laboratory's films no better than assuming none. In–Zn and In–Ga–Zn oxides read 0.45 to 0.75, and no oxide of Hf or Zr could be checked. Other temperatures are nearly unchecked, and the cold values can be much lower still, as Si₃N₄'s was at 100 K.", "cautions": ["Some of these results are doubtful; see the notes after them."], "at_300_k_w_per_m_k": 1.48, "along_x_y_and_z_at_300_k_w_per_m_k": [1.44, 1.49, 1.51], "by_temperature_w_per_m_k": {"100 K": 0.562, "150 K": 0.897, "200 K": 1.15, "250 K": 1.34, "300 K": 1.48, "400 K": 1.66, "500 K": 1.76, "600 K": 1.82}, "notes_on_the_results": {"cautions": ["In this cell, halving or doubling the Gaussian changes the value at 100 K by 10%."]}}, "dielectric_response": {"method": "Perturbation theory in r²SCAN+rVV10 by our DFT code, on a shifted 2×2×2 mesh, with the ions' part from the harmonic modes at Γ. One soft mode can dominate that part in a cell.", "known_error": "These weren't themselves checked against measurements. In 356 oxide cells both constants were a median 2% above those of a method in VASP, whose static constant erred by about 25% against measured oxides. That one was 1.6 to 1.8 times too high for five of nine films with much La or Zr, and only 0.4 to 0.6 of the four highest measured constants, those of Nb₂O₅, SrTa₂O₆, LaLuO₃ and a bismuth borate.", "electronic_dielectric_constant": 2.79, "static_dielectric_constant": 8.78, "mean_born_charges_e": {"Al": 2.78, "O": -1.82, "Si": 3.18}}, "run_times": ["r²SCAN+rVV10 relaxation, perturbation theory with a field and Allen–Feldman sums in our DFT code (102 atoms): 395 s on 16 vCPUs (AMD EPYC)."]}